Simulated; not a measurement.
{"material": "amorphous W₅₉Mo₃₃Ta₈", "nominal_atomic_percent": {"Mo": 33.0, "Ta": 8.0, "W": 59.0}, "how_its_cells_were_made": "The learned potential PET-MAD-S 1.6 cooled 6 melts of about 100 atoms (starting temperature 2900 to 3300 K) at 74 to 230 K/ps, with its pressure corrected to DFT's, to 45% of their starting temperature, and then to 300 K in a few ps. VASP, in r²SCAN at one k-point, without spin, then relaxed each glass's atoms and volume at 0 K. So fast a quench leaves more disorder than a real glass has, and the composition may really crystallise or unmix.", "cell": "Number 4 of 5. One cell's values scatter about the glass's.", "atoms_in_the_cell": {"Mo": 33, "Ta": 8, "W": 59}, "structure": {"method": "A learned potential's quench, relaxed in r²SCAN by VASP.", "cubic_cell_side_angstrom": 11.827, "positions_angstrom": {"Mo": [[4.6, 8.04, 7.55], [4.13, 10.86, 6.6], [11.83, 3.76, 2.78], [6.39, 7.56, 5.12], [0.36, 9.87, 10.34], [8.75, 2.05, 10.91], [7.76, 7.24, 7.65], [0.65, 5.3, 10.59], [2.03, 2.39, 4.41], [1.92, 11.14, 3.97], [2.45, 9.86, 8.65], [8.3, 9.77, 2.61], [2.49, 3.74, 1.34], [11.56, 10.05, 7.55], [3.94, 6.05, 2.52], [1.67, 11.81, 6.5], [9.7, 4.44, 11.0], [4.45, 9.46, 4.47], [8.18, 8.2, 0.49], [8.43, 1.17, 5.61], [4.25, 0.56, 4.6], [9.9, 2.26, 1.62], [2.91, 6.22, 8.44], [7.89, 4.35, 1.54], [10.85, 2.75, 9.23], [8.48, 0.74, 3.09], [3.48, 0.95, 9.02], [9.65, 8.75, 9.42], [0.94, 1.09, 2.22], [8.23, 6.43, 10.51], [1.14, 6.73, 5.92], [6.88, 3.14, 6.14], [4.3, 8.14, 10.26]], "Ta": [[8.58, 5.58, 5.81], [11.14, 1.55, 4.48], [6.05, 6.57, 0.62], [0.1, 2.99, 11.81], [3.91, 1.56, 2.19], [1.09, 6.37, 1.39], [0.42, 4.85, 7.91], [7.73, 4.28, 8.54]], "W": [[11.03, 7.39, 11.3], [0.95, 9.64, 1.31], [5.96, 11.43, 2.41], [9.96, 10.87, 4.98], [10.02, 5.87, 8.72], [3.84, 6.76, 5.27], [3.05, 10.34, 11.12], [6.87, 8.57, 9.7], [8.31, 6.71, 2.93], [10.73, 11.22, 2.49], [5.04, 0.21, 11.65], [10.82, 0.67, 7.15], [5.74, 6.18, 9.31], [1.94, 5.19, 3.84], [3.57, 5.54, 11.27], [10.07, 9.85, 0.11], [8.24, 11.65, 0.56], [10.31, 5.4, 1.45], [5.93, 9.66, 0.23], [4.21, 2.22, 6.76], [11.21, 0.43, 0.03], [8.45, 1.52, 8.26], [3.52, 8.11, 1.02], [6.7, 1.98, 0.9], [0.04, 9.18, 4.55], [5.88, 8.48, 2.62], [3.46, 10.62, 1.96], [5.62, 5.31, 6.67], [6.88, 10.9, 4.82], [2.13, 0.92, 11.7], [6.38, 5.27, 3.82], [0.92, 0.51, 9.28], [6.51, 2.33, 3.64], [1.82, 7.74, 10.81], [6.23, 0.45, 7.21], [8.76, 10.56, 7.4], [9.07, 3.75, 3.9], [5.09, 10.63, 9.23], [11.75, 4.33, 5.33], [6.45, 4.21, 10.98], [2.06, 8.07, 3.39], [4.52, 3.92, 8.8], [7.55, 11.17, 9.85], [0.46, 7.61, 8.57], [8.81, 8.49, 4.91], [1.01, 2.38, 7.04], [4.28, 3.75, 4.28], [2.07, 3.27, 9.68], [6.11, 1.86, 9.54], [9.9, 3.23, 6.77], [10.67, 8.21, 2.24], [10.13, 11.57, 9.62], [10.91, 6.41, 3.98], [5.18, 4.04, 1.62], [2.18, 8.98, 6.21], [6.5, 9.5, 6.94], [2.72, 4.39, 6.46], [4.17, 2.67, 11.31], [10.47, 7.73, 6.74]]}}, "density": {"method": "The volume that VASP's r²SCAN gave after the learned potential's quench.", "known_error": "Against 31 measured amorphous metals it was 3% high on average, and its root-mean-square error in a change was 9%.", "g_per_cm3": 15.5}, "resistivity": {"method": "Calculated by the Kubo–Greenwood formula, in r²SCAN without spin, by our plane-wave PAW DFT code, at 500 eV on a shifted 3×3×3 mesh. The formula's delta function is broadened to a half-width of 0.1 eV at 1/e of its height. The conductivity is averaged over the axes. The structure is VASP's relaxed one, with no thermal motion, so the temperature enters only by the Fermi function. Spin–orbit coupling, localisation beyond the cell, and a real sample's impurities, voids and surfaces are left out.", "known_error": "It narrowly missed our bar on 93 measured amorphous metals with under 40% of Mn, Fe and Co. It was about 10% low on average, and the root-mean-square error of the logarithm was 26% (32% among films), against 53% for one constant. By a split made afterwards, the 71 that are based on transition metals give 21% against 28%, with 83% of clearly different pairs in the right order, where our bar is 85%. All ten that measure over 300 µΩ cm came out at 0.4 to 0.7 of that. Only one of the 93 held nitrogen, and none was a boride or phosphide of an early transition metal.", "cautions": ["Some of these results are doubtful; see the notes after them."], "at_300_k_microohm_cm": 129.0, "at_other_broadenings_microohm_cm": {"0.05 eV": 130.0, "0.2 eV": 127.0, "0.4 eV": 121.0}, "notes_on_the_results": {"cautions": ["In this cell, the program found no broadening at which the conductivity is level at 300 K.", "Among the checked alloys that were calculated at 100 to 200 µΩ cm, one constant did as well as this method (22%), so a small difference from another such alloy may not be real."]}}, "density_of_states": {"method": "Our sums over the same levels, in r²SCAN without spin, by our plane-wave PAW DFT code, each broadened by exp(−x²/s²) with s = 0.15 eV, and counting both spins.", "known_error": "It wasn't checked against measurements. A measured Sommerfeld coefficient is larger than the bare one, by the electrons' coupling to vibrations and spins.", "at_the_fermi_level_per_ev_and_atom": 0.75}, "run_times": ["r²SCAN ground state and Kubo–Greenwood sums in our DFT code (100 atoms): 334 s on 16 vCPUs (AMD EPYC)."]}